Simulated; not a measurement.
{"material": "amorphous SiO₂/largely crystalline HfO₂ with an oxide layer of Pr, at 3.6×10¹⁴ cations/cm²", "family": "thinner and thicker dipole layers between amorphous silica and largely crystalline hafnia", "design": {"dopant": "Pr", "codopant": null, "share": 50, "cations": 4}, "added_cations_1e14_per_cm2": {"Pr": 3.63}, "method": "Learned potentials made this structure. NEP89 quenched the two films, and PET-MAD relaxed them, and then, with every mass set to 25 u, melted the middle of the stack at 5000 K, held it at 3200 K for 4.5 ps, cooled it to 1400 K in 9 ps and then to 100 K, and relaxed it. r²SCAN in our DFT code at 500 eV (PAW, Γ point, dipole correction) then relaxed it for up to 12 steps, towards 0.12 eV/Å. Atoms tagged 0 stayed where the potentials put them, and those tagged 2 moved as one body. The undoped stacks' and crystalline oxides' values were calculated beforehand in our DFT code, with the same PAW files. A threshold shift is the vacuum step of a blank, which is the same stack with a layer of HfO₂, less this stack's. The learned potential is poor for open 4f shells, so it melted La in place of Pr, and only the DFT relaxation tells the two apart. There Pr is trivalent, with its 4f electrons held in the core, so their levels are left out of the gap. The blank's layer has as many cations as this one. What HSE06 adds to the blank is taken from a blank with eight. No cell was tested for whether bonds still join the silica to the hafnia.", "check_against_measurements": "At this dose the method failed its check. With La, Al and Y, mean shifts from the blank were 0.165 V off, where predicting no shift gives 0.166, though the three came out in the measured order. From the stack with no layer, which wasn't the check's zero, they were 0.05 V off. The measured values were interpolated or scaled from other doses, and the other elements and quantities are unchecked at this one. No measured shift was compared for Pr.", "limits": "There is no silicon channel, gate metal or fixed charge, and the layer was put at the interface by hand. The potentials have no explicit long-range electrostatics. PET-MAD's energies favour large dipoles more than r²SCAN's do, so it probably exaggerates differences between layers. The slab's free faces can set its gap. The melt's height is fixed by an assumed volume for each oxide, which the added thickness mostly repeats.", "note": "This is one small glass. Its step scatters from glass to glass by 0.6 to 1.2 V, depending on the layer, so only the mean of many is a prediction. A state's shares are as our DFT code divides it among the atoms, and another division would give other shares.", "caution": "Some of these results are doubtful; see the notes after them.", "zero_of_the_shifts": "The blank only adds HfO₂ to HfO₂, which should shift nothing, yet its vacuum step lies 0.21 ± 0.05 V from that of the stack with no layer, for an unknown cause. So the zero of these shifts is unsure by about that much, and those from the blank were mostly more negative than the measured ones.", "threshold_shift_of_all_cells_V": {"mean": -0.309, "standard_error": 0.072, "cells": 127, "mean_from_the_stack_with_no_layer": -0.095}, "r2SCAN": {"vacuum_step_hafnia_less_silica_eV": -1.544, "slab_gap_eV": 4.543, "highest_filled_state_shares": {"O": 0.95, "Si": 0.04, "Hf": 0.0, "Pr": 0.01}, "lowest_empty_state_shares": {"O": 0.41, "Si": 0.0, "Hf": 0.53, "Pr": 0.06}, "threshold_shift_V": -0.338, "largest_force_left_eV_per_angstrom": 0.038, "dopants": {"Pr": {"effective_coordination_number": 5.35, "oxygen_bond_angstrom": 2.41, "share_of_its_oxygens_on_Si": 0.61, "share_of_its_oxygens_on_Hf": 0.56}}, "Si_O_Si_bridges": 44, "oxygens_on_one_Si": 9, "O_O_bonds": 0}, "structure_from_the_learned_potentials": {"cell_angstrom": [10.5, 10.5, 28.0], "elements": "O O Si O O O O Si O O O Si O O O Si O Si Si O O O O O O O Si O Si Si O O O Si O O Si O Si O Si O O O O Si O O Si O Si O O O O Si O O Si O O Si Si O O Si Si O Si Si O O O Hf O Hf O Hf Hf Hf Hf Hf O O O O O Hf O O O O O O O Hf O Hf O Hf O Hf O O Hf O Hf O Hf O O O Hf O O O O Hf O O O O O Hf O Hf Hf O O O Hf O Hf O O O O Hf O Hf O O O O O O O O Pr Pr Pr Pr O O", "tags": "0111011001111001111101001101100101010000011001100000110001111011000011011112221212222212111212112221222111221211112221221212112112111111222221211111111111", "positions_angstrom": [[8.967, 6.445, 8.264], [9.356, 10.133, 12.501], [4.356, 3.625, 12.436], [5.0, 6.761, 9.836], [9.405, 0.626, 8.15], [8.535, 6.763, 12.556], [9.222, 4.999, 10.435], [9.169, 3.607, 6.395], [5.308, 5.463, 5.436], [7.569, 3.384, 15.094], [7.143, 9.249, 12.351], [7.363, 7.737, 11.897], [3.516, 7.726, 11.737], [7.286, 8.563, 8.028], [1.901, 3.538, 7.677], [0.352, 10.39, 12.064], [8.27, 0.373, 10.392], [2.033, 4.311, 9.082], [9.565, 10.434, 9.577], [2.717, 9.324, 9.631], [4.008, 9.13, 7.517], [3.624, 4.701, 9.186], [6.119, 5.39, 7.869], [0.86, 5.498, 8.937], [3.781, 10.439, 11.605], [7.86, 1.568, 13.036], [3.455, 10.267, 8.512], [8.203, 4.185, 12.741], [2.886, 9.135, 11.211], [6.698, 5.622, 6.317], [3.082, 10.198, 5.355], [0.354, 0.414, 10.496], [2.336, 0.606, 7.688], [7.727, 0.266, 11.946], [7.866, 4.524, 5.97], [1.088, 0.867, 13.146], [9.377, 0.523, 6.523], [7.292, 7.122, 5.961], [1.704, 3.716, 6.074], [3.676, 7.601, 5.221], [1.979, 0.696, 6.094], [1.476, 9.142, 12.066], [5.987, 6.979, 12.273], [3.804, 6.419, 7.401], [4.608, 0.813, 9.035], [5.324, 7.179, 15.358], [6.19, 0.848, 11.382], [8.884, 2.026, 6.071], [8.414, 7.812, 8.938], [9.402, 3.874, 7.98], [4.685, 5.792, 8.592], [0.396, 0.261, 5.946], [1.6, 3.468, 10.366], [4.164, 2.495, 11.25], [2.661, 4.949, 5.512], [9.754, 5.168, 8.885], [0.123, 4.007, 5.713], [0.031, 5.212, 12.823], [7.306, 3.012, 13.525], [4.267, 5.119, 11.793], [7.663, 7.527, 10.33], [7.172, 8.71, 6.394], [9.144, 5.324, 12.01], [5.757, 3.3, 13.159], [8.358, 9.813, 6.025], [4.127, 9.036, 5.9], [3.829, 6.07, 5.818], [2.122, 2.226, 5.518], [4.68, 6.62, 11.417], [4.755, 1.034, 10.773], [5.762, 9.239, 5.728], [9.647, 8.822, 9.286], [7.406, 1.642, 18.767], [7.343, 3.062, 17.269], [2.523, 4.56, 17.041], [3.902, 9.358, 21.244], [0.4, 5.477, 22.724], [2.149, 1.522, 22.347], [3.852, 8.381, 17.548], [7.397, 4.114, 21.254], [5.626, 5.691, 18.673], [2.15, 6.774, 22.352], [9.14, 5.524, 20.772], [7.402, 7.922, 22.779], [9.138, 0.274, 20.761], [0.4, 7.92, 22.775], [0.41, 1.661, 18.841], [0.4, 4.111, 21.249], [2.184, 9.728, 17.053], [3.075, 3.623, 13.454], [7.431, 9.627, 19.075], [5.653, 8.244, 20.963], [3.91, 4.347, 19.146], [2.149, 5.523, 20.769], [0.432, 4.37, 18.925], [0.37, 8.329, 17.284], [7.397, 2.669, 22.776], [7.399, 9.36, 21.244], [9.146, 2.998, 20.96], [9.112, 5.787, 18.656], [9.149, 8.244, 20.96], [0.399, 9.359, 21.246], [7.394, 0.227, 22.718], [0.373, 6.896, 18.802], [7.442, 8.396, 17.277], [3.853, 9.656, 19.114], [9.145, 1.523, 22.346], [5.648, 2.997, 20.963], [2.098, 0.579, 18.64], [5.651, 5.526, 20.77], [2.167, 2.016, 17.012], [0.441, 4.195, 15.406], [0.375, 3.159, 17.224], [5.633, 4.33, 17.192], [3.901, 0.224, 22.717], [2.151, 2.994, 20.957], [0.4, 2.667, 22.77], [9.176, 0.538, 18.594], [5.647, 0.274, 20.759], [3.9, 7.919, 22.774], [7.375, 4.37, 19.098], [2.15, 8.244, 20.96], [4.116, 8.354, 15.31], [5.651, 6.773, 22.357], [9.118, 9.599, 17.104], [3.955, 3.058, 17.531], [5.648, 1.52, 22.347], [9.196, 7.072, 16.909], [3.882, 6.91, 19.009], [0.392, 0.226, 22.717], [5.686, 0.486, 18.631], [0.424, 9.621, 19.015], [2.169, 5.784, 18.666], [7.352, 6.919, 18.676], [2.201, 7.133, 17.088], [5.576, 1.847, 17.028], [7.396, 5.477, 22.734], [9.148, 6.774, 22.356], [3.896, 2.666, 22.776], [3.9, 4.111, 21.251], [2.147, 0.272, 20.764], [8.949, 4.495, 17.129], [3.9, 5.476, 22.726], [5.668, 9.51, 17.237], [9.217, 1.97, 17.028], [6.908, 7.587, 15.298], [5.315, 6.964, 17.028], [0.765, 8.242, 15.225], [1.074, 3.086, 12.438], [8.978, 5.531, 15.039], [2.392, 5.652, 14.985], [2.205, 9.722, 14.653], [4.661, 5.906, 14.664], [3.888, 1.637, 18.939]]}, "structure_after_r2SCAN": {"cell_angstrom": [10.5, 10.5, 28.0], "elements": "O O Si O O O O Si O O O Si O O O Si O Si Si O O O O O O O Si O Si Si O O O Si O O Si O Si O Si O O O O Si O O Si O Si O O O O Si O O Si O O Si Si O O Si Si O Si Si O O O Hf O Hf O Hf Hf Hf Hf Hf O O O O O Hf O O O O O O O Hf O Hf O Hf O Hf O O Hf O Hf O Hf O O O Hf O O O O Hf O O O O O Hf O Hf Hf O O O Hf O Hf O O O O Hf O Hf O O O O O O O O Pr Pr Pr Pr O O", "tags": "0111011001111001111101001101100101010000011001100000110001111011000011011112221212222212111212112221222111221211112221221212112112111111222221211111111111", "positions_angstrom": [[8.967, 6.445, 8.264], [9.406, 10.019, 12.457], [4.44, 3.555, 12.378], [5.03, 6.773, 9.82], [9.405, 0.626, 8.15], [8.595, 6.713, 12.513], [9.169, 4.962, 10.378], [9.169, 3.607, 6.395], [5.308, 5.463, 5.436], [7.773, 3.286, 14.945], [7.176, 9.2, 12.42], [7.414, 7.707, 11.917], [3.532, 7.64, 11.731], [7.286, 8.563, 8.028], [1.901, 3.538, 7.677], [0.396, 10.303, 12.034], [8.283, 0.29, 10.367], [2.022, 4.296, 9.103], [9.597, 10.4, 9.554], [2.723, 9.283, 9.597], [4.008, 9.13, 7.517], [3.614, 4.716, 9.19], [6.119, 5.39, 7.869], [0.86, 5.498, 8.937], [3.819, 10.333, 11.592], [7.958, 1.508, 12.939], [3.455, 10.267, 8.512], [8.22, 4.147, 12.63], [2.914, 9.044, 11.154], [6.698, 5.622, 6.317], [3.082, 10.198, 5.355], [0.379, 0.376, 10.483], [2.336, 0.606, 7.688], [7.774, 0.178, 11.92], [7.866, 4.524, 5.97], [1.178, 0.734, 13.119], [9.377, 0.523, 6.523], [7.292, 7.122, 5.961], [1.704, 3.716, 6.074], [3.676, 7.601, 5.221], [1.979, 0.696, 6.094], [1.502, 9.04, 11.994], [6.023, 6.959, 12.268], [3.804, 6.419, 7.401], [4.608, 0.813, 9.035], [5.577, 6.933, 15.076], [6.214, 0.741, 11.38], [8.884, 2.026, 6.071], [8.414, 7.812, 8.938], [9.402, 3.874, 7.98], [4.685, 5.792, 8.592], [0.396, 0.261, 5.946], [1.606, 3.477, 10.407], [4.213, 2.417, 11.22], [2.661, 4.949, 5.512], [9.754, 5.168, 8.885], [0.123, 4.007, 5.713], [0.063, 5.147, 12.72], [7.387, 2.94, 13.406], [4.4, 5.041, 11.723], [7.678, 7.554, 10.34], [7.172, 8.71, 6.394], [9.172, 5.286, 11.927], [5.82, 3.177, 13.124], [8.358, 9.813, 6.025], [4.127, 9.036, 5.9], [3.829, 6.07, 5.818], [2.122, 2.226, 5.518], [4.739, 6.568, 11.394], [4.792, 0.959, 10.759], [5.762, 9.239, 5.728], [9.68, 8.795, 9.247], [7.712, 1.396, 18.507], [7.647, 2.846, 17.05], [2.759, 4.337, 16.753], [4.209, 9.119, 20.939], [0.708, 5.238, 22.419], [2.456, 1.283, 22.042], [4.157, 8.161, 17.272], [7.705, 3.875, 20.949], [5.918, 5.478, 18.379], [2.458, 6.535, 22.047], [9.448, 5.285, 20.467], [7.71, 7.683, 22.474], [9.445, 0.034, 20.456], [0.707, 7.681, 22.47], [0.71, 1.44, 18.53], [0.707, 3.872, 20.944], [2.49, 9.515, 16.737], [3.165, 3.562, 13.389], [7.752, 9.381, 18.762], [5.96, 8.005, 20.658], [4.194, 4.12, 18.836], [2.456, 5.284, 20.464], [0.75, 4.142, 18.655], [0.686, 8.09, 16.986], [7.705, 2.43, 22.472], [7.707, 9.121, 20.939], [9.454, 2.759, 20.655], [9.427, 5.57, 18.38], [9.456, 8.005, 20.655], [0.706, 9.12, 20.941], [7.702, -0.012, 22.413], [0.675, 6.675, 18.51], [7.758, 8.176, 16.972], [4.157, 9.447, 18.813], [9.453, 1.284, 22.041], [5.955, 2.758, 20.658], [2.401, 0.367, 18.329], [5.958, 5.287, 20.466], [2.463, 1.785, 16.697], [0.691, 3.925, 15.059], [0.669, 2.943, 16.923], [5.927, 4.111, 16.923], [4.209, -0.015, 22.412], [2.459, 2.755, 20.652], [0.707, 2.428, 22.465], [9.483, 0.303, 18.283], [5.954, 0.035, 20.454], [4.208, 7.68, 22.47], [7.68, 4.143, 18.811], [2.457, 8.005, 20.655], [4.406, 8.145, 15.031], [5.959, 6.534, 22.052], [9.439, 9.373, 16.786], [4.246, 2.847, 17.206], [5.955, 1.281, 22.042], [9.508, 6.855, 16.621], [4.198, 6.697, 18.748], [0.699, -0.012, 22.412], [5.984, 0.264, 18.323], [0.747, 9.394, 18.704], [2.481, 5.546, 18.39], [7.653, 6.682, 18.349], [2.519, 6.925, 16.861], [5.894, 1.626, 16.742], [7.704, 5.238, 22.429], [9.456, 6.535, 22.051], [4.204, 2.427, 22.472], [4.207, 3.872, 20.946], [2.454, 0.032, 20.459], [9.303, 4.25, 16.894], [4.207, 5.237, 22.421], [5.983, 9.285, 16.941], [9.502, 1.742, 16.738], [7.181, 7.291, 15.02], [5.582, 6.739, 16.744], [1.167, 7.867, 14.937], [1.13, 3.004, 12.535], [9.174, 5.33, 14.83], [2.552, 5.604, 14.773], [2.534, 9.528, 14.375], [4.838, 5.669, 14.457], [4.188, 1.428, 18.617]]}, "notes_on_the_results": {"known_limit": "Where our DFT code holds a lanthanide's 4f shell in the core, it uses pslibrary's PAW files with an added f projector. That projector was set by agreement with VASP, so a repeat in VASP isn't wholly independent. "}, "run_times": ["melt and quench of 2 cells with the learned potential PET-MAD, 64 runs (154 atoms): 2,975 to 7,373 s each on 4 vCPUs (AMD EPYC, Intel Xeon).", "r²SCAN relaxation in our DFT code, 128 runs (154 atoms): 126 to 710 s each on 16 vCPUs (AMD EPYC, Intel Xeon).", "HSE06 single point in our DFT code, 4 runs (154 atoms): 412 to 942 s each on 16 vCPUs (AMD EPYC, Intel Xeon)."]}